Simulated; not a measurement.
{"formula": "Ba3LaMn2O8", "space_group": "Amm2", "property": "lattice thermal conductivity", "of": {"temperature_K": 300}, "method": {"name": "the phonons' Boltzmann equation with three-phonon, four-phonon and isotope scattering but none by electrons or spins, and wave-like tunnelling between branches, on forces from r²SCAN+U", "program": "The DFT code, phono3py 4.13 and FourPhonon 1.3, with our own scripts for the force constants", "known_error": "In our tests near 300 K, some in PBEsol, crystals that were too anharmonic for this method or had imaginary modes came out at 0.3 to 4 times the measured value."}, "notes": ["The crystal is taken as perfectly ordered, and any mixing of its elements on one kind of site, as in a solid solution, would usually lower the conductivity, and greatly if their masses differ widely.", "The forces are those of the ferromagnetic state that was calculated, at 0 K. Heat that the spins carry is left out, and so is their scattering of phonons. That scattering would lower the lattice's part, above all where the spins are disordered. In r²SCAN+U the crystal has no gap, or one of under 0.1 eV. Heat that electrons carry, which is most of a good metal's, is left out, and so is their scattering of phonons. In our test, InAs, InSb and black phosphorus, whose calculated gaps are under 0.1 eV, came within 13% of their measured conductivities. Cu, TiC and θ-TaN came within 15% of the lattice's part in published calculations that have that scattering, but W was 4 times as high. Al was about 2 to 3.5 times as high as published even without it. TiN, HfN, TaC and NbC, which were checked for their high values, were 4 to 9 times as high as published lattice parts.", "An element's sites are numbered in the order in which the structure lists them.", "The supercells' electrons are smeared by 0.2 eV, which weakens any anomaly that comes from the Fermi surface.", "Wavevectors q are in the reciprocal axes of the conventional cell.", "The remaining notes are on the crystal's structure and ground state.", "r²SCAN+U can choose the wrong magnetic order, or give one to a crystal that really has none."], "caution": "Some of these results are doubtful; see the notes after them.", "values": {"conductivity_W_per_m_K": null}, "structure": {"cell": {"a": 5.634, "b": 5.63, "c": 12.852}, "sites": [["Ba", "2a", 0, 0, 0], ["Ba", "2a", 0, 0, 0.2885], ["Ba", "2b", 0.5, 0, 0.4944], ["La", "2b", 0.5, 0, 0.7741], ["Mn", "2a", 0, 0, 0.6428], ["Mn", "2b", 0.5, 0, 0.1412], ["O", "2a", 0, 0, 0.4948], ["O", "2a", 0, 0, 0.7952], ["O", "2b", 0.5, 0, 0.2911], ["O", "2b", 0.5, 0, 0.9764], ["O", "8f", 0.2593, 0.2431, 0.6474]], "relaxed_in": "r²SCAN+U (U = 1.7 eV on Mn)", "starting_structure": "a guess, made by putting other elements into another crystal's structure, and relaxing or resizing it with learned potentials"}, "ground_state": {"method": "r²SCAN+U", "program": "dft", "energy_above_hull_meV_per_atom": 9, "magnetic_order": "ferromagnetic", "kind_of_order_is_decided_in_this_method": false}, "notes_on_the_results": {"notes": ["The conductivity isn't settled, since at 300 K the calculated widths of its phonons are on average 9.0% of their frequencies, and we trust this perturbation theory only up to 8%. Without four-phonon scattering, whose calculated rates are unsure once they are so high, the mean width would be 5.1%. The fitted force constants give no imaginary phonon.", "The solution itself came to 1.24 W/(m K), as a mean over directions. That and the figures below may be far off, and count as no values. In our tests, crystals that were too anharmonic mostly came out at 0.4 to 0.9 times their measured conductivities, but CuI at 4 times. The force constants were fitted to the forces in 100 randomly displaced supercells, without the long-range forces of Born charges, which need a gap.", "By direction, the solution came to 1.39 W/(m K) along a, 1.53 along b and 0.78 along c.", "The heat capacity is 2.43 MJ/(m³ K). In displacements as large as classical thermal motion's, the cubic forces are 15% of the harmonic ones. The strongest bonds set that figure, which says little of a loosely held atom. Over all the modes, most of which carry little heat, the phonons' widths are on average 9.0% of their frequencies, and would be 5.1% without four-phonon scattering. Four-phonon collisions make 23% of the scattering of those that carry the heat.", "Half of the heat is carried by phonons below 82 cm⁻¹, and nine tenths below 417, in a spectrum that reaches 560. Half is carried by free paths of over 1.9 nm, in modes that hold 3.3% of the heat capacity. Half is carried by phonons that are faster than 2.3 km/s, and half by those that live longer than 1.1 ps. These medians follow whichever modes still carry the heat, so more scattering can raise them.", "By frequency, in steps of 50 cm⁻¹ from zero, the shares of the heat are 27, 33, 11, 2, 3, 5, 3, 4, 6 and 5%, with 1% above 500. By branch, counted from the lowest at each wavevector, the first 6 carry 6, 26, 6, 15, 7 and 2%, and the other 36 together 39%.", "These are the 8 modes with the largest shares of the heat on this mesh of 486 wavevectors, each with its number of equivalent wavevectors, its frequency, speed and lifetime, and their joint share: branch 4 at q = (0, 1/9, 0), ×2, 36 cm⁻¹, 5.3 km/s, 7.9 ps, 4.1%; branch 2 at q = (0, 0, 1/3), ×2, 23 cm⁻¹, 2.5 km/s, 16 ps, 2.7%; branch 2 at q = (1/9, 0, 0), ×2, 20 cm⁻¹, 3.0 km/s, 13 ps, 2.1%; branch 2 at q = (0, 2/9, 0), ×2, 37 cm⁻¹, 3.0 km/s, 15 ps, 2.0%; branch 2 at q = (0, 1/9, 0), ×2, 20 cm⁻¹, 2.9 km/s, 12 ps, 1.9%; branch 4 at q = (0, 0, 1/3), ×2, 48 cm⁻¹, 5.3 km/s, 2.6 ps, 1.9%; branch 2 at q = (1/9, 1/9, 0), ×4, 31 cm⁻¹, 3.1 km/s, 5.4 ps, 1.8%; branch 2 at q = (0, 1/9, 1/3), ×4, 32 cm⁻¹, 2.9 km/s, 3.8 ps, 1.3%. The modes nearest Γ also stand for the longer waves that the mesh misses, so their shares, and those of the lowest frequencies, depend on the mesh. The four-phonon rates are sampled at random, so the lifetime and share of a mode that is scattered mostly that way can be far off.", "It would be 48% higher without four-phonon scattering, the same with one isotope of each element, and 2% lower by relaxation times, which treat every collision as resisting the flow. The rise without four-phonon scattering is more than those collisions' share suggests, partly since it rests on modes with little other scattering, which are sampled coarsely. Tunnelling between modes gives 39% of it, or 0.49 W/(m K), which is left out of the shares of the heat above. Our own correction for the longest sound waves, which phono3py's mesh samples poorly, gives 6% of the conductivity. In grains of 100 nm, whose walls scatter every phonon, it is 1.18 W/(m K), or 95% as much. That includes 0.49 W/(m K) of tunnelling, which was calculated again with the walls' scattering added to the modes' widths. Of the heat in those grains, tunnelling aside, half is carried below 87 cm⁻¹ and nine tenths below 423, and the lowest three branches carry 36%. With tunnelling, the conductivity within such a grain is 1.35 W/(m K) along a, 1.45 along b and 0.74 along c. Tunnelling isn't calculated again for the mean values without four-phonon scattering and with one isotope of each element, but is held at 0.49 W/(m K).", "By the fitted force constants, the lowest optical mode at Γ is 25 cm⁻¹, moving the atoms mostly along a, with 50% of its kinetic energy on La and 43% on O (35% on O2); and the lowest mode of the waves that double the cell, at the zone-boundary point q = (0, 0, 1), is 22 cm⁻¹, moving the atoms mostly along a, with 69% of its kinetic energy on La and 29% on O (24% on O2). Under 40 cm⁻¹ the fit can be off by tens of cm⁻¹, and can hide a weak instability. A mode can be low because its atoms are heavy, so these shares needn't show which atom is held most loosely.", "At 300 K its phonons are strongly damped. Heat then also shifts their frequencies, which is left out, and can change the value by a third or more.", "Its harmonic spectrum, by frozen waves, leaves it unsettled whether any mode is imaginary. The lowest came out at 10i cm⁻¹ at Γ.", "The remaining notes are on the crystal's structure and ground state.", "The magnetic order is undecided, since the lowest states are too close to rank with confidence.", "The crystal comes out as a metal with its U, which suits insulators: a U favours moments, and an order of charges or orbitals that would open a gap can be missed."]}, "run_times": {"this_property": ["Drawing of randomly displaced supercells: 2 s on 4 vCPUs (AMD EPYC).", "r²SCAN+U single point, 104 runs (spin-polarised): from 32 s (42 atoms, 3×3×3 k-mesh) to 3.1 min (70 atoms, 48 k-points) on 16 vCPUs (AMD EPYC), summing to 2.3 h.", "phono3py and FourPhonon, phonon Boltzmann transport with three-phonon scattering and randomly sampled four-phonon processes, after a fit of force constants to given forces (14 atoms, 486 three-phonon q-points): 5.0 min on 16 vCPUs (AMD EPYC).", "Together these used 38 vCPU-hours."]}}